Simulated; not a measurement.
{"formula": "Ba2SiTe4", "space_group": "P2_1/m", "property": "dielectric response", "method": {"name": "r²SCAN perturbation theory for the field, and r²SCAN+rVV10 finite displacements for the vibrations, at 0 K", "program": "dft", "known_error": "In our tests against measurements, in r²SCAN, electronic permittivities of main-group and closed-shell compounds were typically 4% too high (65 crystals)."}, "notes": ["In our tests on crystals that have gaps under 1.5 eV and no Pb or Bi, the electronic permittivity was up to 40% off.", "The indices and the reflectance, at normal incidence, hold well below the gap and above the vibrations, and the polarisability is by Clausius and Mossotti's relation. A single permittivity is a mean over directions, and the single index and the reflectance follow from the mean electronic permittivity. The principal indices are listed lowest first, and the birefringence is their spread.", "Tensors have x along a and y in the plane of a and b, and a Born tensor is that of the atom at its site's listed position, with a row for each direction of the field. An element's sites are numbered in the structure's order.", "The listed frequencies are harmonic, at Γ and transverse, with each degenerate set given once. Stability away from Γ wasn't calculated.", "The values leave out spin–orbit coupling.", "The remaining notes are on the crystal's structure and ground state.", "The gap in r²SCAN+rVV10 is typically 20 to 30% too narrow, by our tests.", "With spin–orbit coupling a gap in r²SCAN+rVV10 is usually too narrow, so it needn't be nearer the real one than the gap without."], "caution": "Some of these results are doubtful; see the notes after them.", "values": {"static_permittivity": null, "electronic_permittivity": 6.48, "ionic_permittivity": null, "refractive_index": 2.54, "principal_refractive_indices": [2.495, 2.549, 2.589], "birefringence": 0.094, "reflectance_below_the_gap": 0.19, "electronic_polarisability_Å3_per_formula_unit": 40.0, "static_permittivity_tensor": null, "electronic_permittivity_tensor": [[6.24, 0, -0.07], [0, 6.7, 0], [-0.07, 0, 6.48]], "born_charges_e": [{"site": "Ba1", "mean": 2.54, "tensor": [[2.85, 0, -0.24], [0, 2.48, 0], [-0.01, 0, 2.28]]}, {"site": "Ba2", "mean": 2.95, "tensor": [[2.7, 0, 0.06], [0, 2.73, 0], [-0.15, 0, 3.44]]}, {"site": "Si", "mean": 2.21, "tensor": [[2.13, 0, -0.29], [0, 1.9, 0], [-0.27, 0, 2.6]]}, {"site": "Te1", "mean": -2.19, "tensor": [[-2.66, 0, 0.79], [0, -1.66, 0], [0.84, 0, -2.24]]}, {"site": "Te2", "mean": -2.06, "tensor": [[-1.76, 0, -0.35], [0, -1.49, 0], [-0.52, 0, -2.93]]}, {"site": "Te3", "mean": -1.73, "tensor": [[-1.63, 0.07, 0.01], [-0.11, -1.97, -0.09], [0.06, 0.06, -1.58]]}], "infrared_active_frequencies_cm-1": [9, 39, 52, 57, 64, 79, 80, 81, 90, 91, 92, 98, 116, 126, 159, 355, 357, 363], "permittivity_that_each_adds": null, "other_optical_frequencies_cm-1": [28, 34, 39, 50, 53, 61, 63, 67, 71, 75, 81, 84, 85, 98, 101, 113, 126, 159, 346, 357, 361], "highest_polar_longitudinal_frequency_cm-1": 370}, "structure": {"cell": {"a": 7.491, "b": 7.601, "c": 9.634, "beta": 108.84}, "sites": [["Ba", "2e", 0.2176, 0.25, 0.0497], ["Ba", "2e", 0.2785, 0.25, 0.575], ["Si", "2e", 0.7911, 0.25, 0.2077], ["Te", "2e", 0.5924, 0.25, 0.3738], ["Te", "2e", 0.6257, 0.25, 0.9354], ["Te", "4f", 0.0093, 0.5076, 0.2702]], "relaxed_in": "r²SCAN+rVV10", "starting_structure": "a calculated one from the Materials Project"}, "ground_state": {"method": "r²SCAN+rVV10", "program": "dft", "energy_above_hull_meV_per_atom": 3, "magnetic_order": "none"}, "notes_on_the_results": {"notes": ["The least direct gap is only 1.44 eV in r²SCAN, whose gaps are usually too narrow, so the electronic permittivity and the figures that follow from it may be too large. In our tests r²SCAN's ε∞ was 7% above measurement in GaAs, but 29% in Cu₂O, whose band edge has d states.", "The static permittivity is too unsure to count as a result. A polar vibration, at 9 cm⁻¹, is too near zero to tell whether the crystal would distort, since for such a vibration a real frequency under 20 cm⁻¹ can't be told from an imaginary one. As calculated, the static permittivity would be 142 along b, and from 11.2 to 11.6 in the plane of a and c, with a mean of 55.1. The polar vibrations' mean frequency, weighted by what each adds and taken over inverse squares, is only roughly 10 cm⁻¹.", "The lowest optical vibration's kinetic energy is 70% Te and 30% Ba, and the highest one's 88% Si and 11% Te.", "The structure's symmetry forbids piezoelectricity.", "The remaining notes are on the crystal's structure and ground state.", "Learned potentials relaxed some other structures of this formula and put them higher, and DFT didn't calculate them, so one may still be lower."]}, "run_times": {"this_property": ["r²SCAN+rVV10 finite-difference Γ-point phonons with their ground state, 2 runs (14 atoms): 3.2 min (54 k-points) and 9.5 min (180 k-points) on 16 vCPUs (AMD EPYC).", "r²SCAN DFPT permittivity and Born charges with their ground state (14 atoms, 54 k-points, 54-point k-mesh for the density and further k-points of its own for the field's response): 2.3 min on 16 vCPUs (AMD EPYC).", "Together these used 4.0 vCPU-hours."]}}